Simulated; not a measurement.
{"formula": "Ba5Mg4Au4", "space_group": "I4/m", "property": "orbital make-up of the electronic states", "method": {"name": "r²SCAN, with Löwdin's projections of the states", "program": "our DFT code", "known_error": "In our tests on 61 crystals, our DFT code and VASP agreed within 0.05 eV on a centre and 1 point on a share nine times in ten, but another choice of orbitals often changes a share by 10 to 60% of itself, and typically moves a centre by 0.1 eV, or by 0.3 for an early metal's d and 0.7 for a metal's p."}, "notes": ["Our DFT code projects the states on free atoms' orbitals, made orthogonal by Löwdin's method, and our own script averages over energy, so counts and shares are approximate.", "A shell's centre is the mean energy of the middle 80% of its filled states, over all its element's atoms, and its marks are the means around their 10% and 90% points. Its count includes its share of the bonds, so a formally empty shell has one too.", "Energies are from the Fermi level, and states are counted down to −12 eV, or −17 for Ba 5p. A shell may have gaps between its marks, so its centre is a mean and needn't be a level. Weight in a distant band can pull a mark far out, and the centre too.", "Densities of states are of both spins, and are converged to about 5%, except beside narrow peaks and in dips. Those at the Fermi level are averaged over about 0.1 eV, so beside a steep edge they take in its tail.", "The empty d shell of Ba is projected on for the shares, and not for the counts.", "The d shell of Ba is wide enough to take in part of the neighbours' states, so its weight at the Fermi level can be too high.", "These states are calculated without spin–orbit coupling, which would split Au 5d and Ba 5p."], "caution": "Some of these results are doubtful; see the notes after them.", "values": {"filled_shells": {"Ba 5p": {"electrons_per_atom": 6.0, "centre_eV": -14.33, "lower_mark_eV": -14.8, "upper_mark_eV": -14.1}, "Au 5d": {"electrons_per_atom": 9.8, "centre_eV": -4.65, "lower_mark_eV": -4.9, "upper_mark_eV": -4.4}}, "states_at_the_fermi_level_per_eV_per_atom": 0.74, "mean_states_per_eV_per_atom_in_ranges_from_the_fermi_level": {"−1.5 to 0 eV": 0.49, "−0.3 to 0 eV": 0.63, "0 to 0.3 eV": 0.78, "0 to 1.5 eV": 0.85}, "shares_at_the_fermi_level_percent": {"Ba 5d": 55, "Au 5d": 2, "the rest": 43}, "states_at_the_fermi_level_per_eV_per_atom_of_its_element": {"Ba 5d": 1.06, "Au 5d": 0.054}}, "structure": {"cell": {"a": 12.963, "c": 4.763}, "sites": [["Ba", "2a", 0, 0, 0], ["Ba", "8h", 0.2941, 0.3674, 0], ["Mg", "8h", 0.0997, 0.5674, 0], ["Au", "8h", 0.0507, 0.276, 0]], "relaxed_in": "r²SCAN", "starting_structure": "a calculated one from the Alexandria database"}, "ground_state": {"method": "r²SCAN", "program": "our DFT code", "energy_above_hull_meV_per_atom": 32, "magnetic_order": "none"}, "notes_on_the_results": {"notes": ["Within 1.5 eV of the Fermi level the density of states, per eV and atom and averaged over about 0.1 eV, is highest (1.07) at +1.10 eV. Within 1.5 eV of the Fermi level it is lowest (0.36) at −1.10 eV.", "The rest of the states lies in shells that aren't named, such as most elements' outer s, or in no orbital, as between the atoms. At the Fermi level it is so large that the named shells are a poor description. Most metals' empty p shells aren't projected on, so their neighbours' counts and shares take in part of that weight."]}, "run_times": {"this_property": ["Our DFT code, r²SCAN single point with density of states, 2 runs (13 atoms, 8×8×8 k-mesh, 15×15×15 k-mesh for the density of states): 1.8 to 1.9 min each on 16 vCPUs (AMD EPYC).", "Of these, the runs added for the analysis of the shells (methods run: r²SCAN) used 29 vCPU-minutes.", "Of these, the runs added for the analysis of the Fermi level (methods run: r²SCAN) used 31 vCPU-minutes.", "A calculation may also rest on runs that weren't added for it."]}}